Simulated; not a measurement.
{"formula": "ScCoSb", "space_group": "P-62m", "property": "electric field gradients and quadrupole couplings", "method": {"name": "r²SCAN", "program": "dft", "known_error": "In our tests on 74 crystals, none a known magnet or with a U, 83 quadrupole couplings lay typically 10% from the measured ones, but small ones can be far off, and in four salts with nearly degenerate d orbitals Fe's Mössbauer splittings were mostly 1.6 to 3 times too large."}, "notes": ["The gradients are for atoms at rest. Vzz is the tensor's principal value of largest size. A coupling is the size of eQVzz/h, for the isotope's tabulated quadrupole moment Q (Stone, IAEA, INDC(NDS)-0833, 2021). A site's number counts its element's sites in the structure's order.", "Spin–orbit coupling is left out, which can move the gradients at and beside Sb. In our tests it moved some heavy elements' by next to nothing, and Bi's in Bi₂Se₃ by over half.", "The gradients are those of the magnetic state, whose order, uneven filling of the orbitals or slight distortion can give a site a gradient or an asymmetry that the structure's symmetry forbids. Where it makes a site's atoms differ, the largest is given. An NQR line leaves out the hyperfine field of that order, which would split it.", "The remaining notes are on the crystal's structure and ground state.", "r²SCAN puts the magnetic metals Cr, Fe and Co too low in energy beside many of their compounds, so one that has been made can seem unstable, most of all where that element is among its competing phases.", "r²SCAN can give a metal moments that are too large, or that the real one lacks, and can choose the wrong order."], "caution": "Some of these results are doubtful; see the notes after them.", "values": {"sites": {"Sc": {"Vzz_1e21_V_per_m2": 0.08, "asymmetry": 0.57, "isotope": "45Sc", "quadrupole_coupling_size_MHz": 0.409, "highest_NQR_line_MHz": 0.085}, "Co": {"Vzz_1e21_V_per_m2": 1.04, "asymmetry": 0.13, "isotope": "59Co", "quadrupole_coupling_size_MHz": 10.6, "highest_NQR_line_MHz": 2.27}, "Sb1": {"Vzz_1e21_V_per_m2": -1.58, "asymmetry": 0.0, "Vzz_axis": "along c", "isotope": "121Sb", "quadrupole_coupling_size_MHz": 20.8, "highest_NQR_line_MHz": 6.24}, "Sb2": {"Vzz_1e21_V_per_m2": -6.79, "asymmetry": 0.0, "Vzz_axis": "along c", "isotope": "121Sb", "quadrupole_coupling_size_MHz": 89.1, "highest_NQR_line_MHz": 26.7}}}, "structure": {"cell": {"a": 6.783, "c": 4.049}, "sites": [["Sc", "3f", 0.4204, 0, 0], ["Co", "3g", 0.7577, 0, 0.5], ["Sb", "1a", 0, 0, 0], ["Sb", "2d", "1/3", "2/3", 0.5]], "relaxed_in": "r²SCAN", "starting_structure": "a guess, made by putting other elements into a structure that a learned potential had relaxed, and scaling its cell"}, "ground_state": {"method": "r²SCAN", "program": "dft", "energy_above_hull_meV_per_atom": 149, "magnetic_order": "antiferromagnetic"}, "notes_on_the_results": {"notes": ["By Löwdin's projections, Sb1's p orbital along the axis of Vzz holds 1.33 electrons, and the two across it 1.31 each on average; Sb2's p orbital along the axis of Vzz holds 1.36 electrons, and the two across it 1.33 each on average. These counts move charge from anions to cations, so they compare only between sites with like neighbours, and to about 0.03 electron. In our tests an imbalance of under 0.2 electron followed the gradient poorly.", "At Sc and Co, a coarser mesh of k-points may change the gradient by up to a quarter, or by 0.04 × 10²¹ V/m² where it is small.", "The remaining notes are on the crystal's structure and ground state.", "Another structure of this formula, one built by analogy with a form of ScCoP, in space group Pnma, lies 51 meV per atom below the crystal."]}, "run_times": {"this_property": ["r²SCAN single point with electric field gradients, 2 runs (18 atoms, spin-polarised): 83 s (384 k-points) and 2.2 min (800 k-points) on 16 vCPUs (Intel Xeon).", "r²SCAN single point (18 atoms, 384 k-points, spin-polarised): 97 s on 16 vCPUs (Intel Xeon).", "Together these used 83 vCPU-minutes."]}}